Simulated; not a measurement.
{"formula": "Zr5Te6", "space_group": "P-3m1", "property": "barrier to an atom's migration", "of": {"atom": "Te", "mechanism": "vacancy", "path": "the easiest"}, "method": {"name": "r²SCAN+rVV10 in a supercell, on paths from nudged elastic bands in the learned potential PET-MAD", "program": "The DFT code, with UPET 0.3.1 and ASE 3.30 for the paths", "known_error": ""}, "notes": ["The barrier is the least energy, above the lowest form of one isolated vacancy, at which the hops that were found join into an endless path. The energy to make the vacancy, its binding to other defects, and zero-point motion are left out.", "The supercell has 66 atoms and repeats every 11.8 Å, with the crystal's lattice held. The vacancy is neutral, since the crystal is a metal.", "The potential's own figures and the size corrections come from structures that the learned potential PET-MAD relaxed and DFT didn't. The potential was trained on r²SCAN.", "Each energy has its own size correction, for the strain between the defect and its periodic copies, which the potential finds in a cell of 198 atoms.", "An element's sites are numbered in the order in which the structure lists them.", "The search follows a limited number of forms and hops, and can miss a lower path.", "Fixed settings of the search for hops, unless a run says otherwise: BFGS relaxes the defect's forms to 0.015 eV/Å or for 150 steps, whichever comes first. Each hop is first relaxed halfway along, in up to 5 of the roomiest ways past the atoms in between. Only hops that may bear on a barrier, and a few more, get a band, by one of those ways. Another way gets one only if its middle lies below that band's top, so a lower way can be missed. A band starts with 5 to 9 images between its ends, and has springs of 1 eV/Å² and the improved tangent. FIRE moves it to 0.3 eV/Å or for 25 steps, and then, with its top image climbing and looser limits for the others, to 0.04 eV/Å or for 80 steps. A band that passes a resting place is split there. A top image that hasn't settled is then moved on its own, by BFGS. A hop is given up if its ends relax to other places, if over 0.12 eV/Å is left on its top image, or if an atom jumps over 2.2 Å between images. In a larger cell BFGS relaxes each form and saddle to 0.01 eV/Å or for 110 steps, with a saddle kept from moving along its unstable mode, or along its band if none is found. It counts as lost there if its fastest atom's distance to one of its 4 nearest neighbours changes by over 0.3 Å. Any band still running 120 minutes into the search is stopped, and so is any relaxation at 180 minutes.", "Fixed settings of the denser bands in PET-MAD: up to 12 hops that still have no saddle, and may decide the easiest path or the barrier that was asked for, get such bands from two starts, and keep the lower. Those have 7 to 35 images between their ends, whatever number the run has set, and springs of 5 eV/Å². FIRE moves them whole for up to 250 steps, and only then do their top images climb, by BFGS. They are given up 220 minutes into the search, and in this potential the search's other two limits on time are 180 minutes longer than usual.", "Fixed settings of DFT's correction of a hop: it takes up to 10 quasi-Newton steps, which start from the potential's force constants and move no atom over 0.2 Å. They end once the next is predicted to change the energy by under 0.02 eV, or 0.06 after the last that is allowed, and that change is added. A saddle whose first forces reach 0.15 eV/Å (rms) is also tested by a step off it, if any step is left.", "The values leave out spin–orbit coupling."], "caution": "Some of these results are doubtful; see the notes after them.", "structure": {"cell": {"a": 11.764, "c": 7.111}, "sites": [["Zr", "1a", 0, 0, 0], ["Zr", "2d", "1/3", "2/3", 0.4888], ["Zr", "6g", 0.2976, 0, 0], ["Zr", "6h", 0.3634, 0, 0.5], ["Te", "6i", 0.1068, 0.8932, 0.2898], ["Te", "6i", 0.2244, 0.7756, 0.7546], ["Te", "6i", 0.441, 0.559, 0.2083]], "relaxed_in": "r²SCAN+rVV10", "starting_structure": "a calculated one from the Materials Project"}, "values": {"barrier_eV": 1.75, "path_crosses_the_crystal": "in the ab plane", "hops_calculated_in_DFT": [{"between": "Te1 and Te1", "length_Å": 3.77, "direction": "along a", "saddle_above_the_lowest_form_eV": 1.61}, {"between": "Te1 and Te3", "length_Å": 4.04, "saddle_above_the_lowest_form_eV": 1.75}], "neighbours_of_the_moving_atom": {"at_the_limiting_saddle": "5 Zr at 2.78 to 3.20 Å and 2 Te at 3.20 to 3.65 Å", "nearest_other_atom_there": "Te at 3.75 Å", "nearest_Zr_there_had_they_not_moved": "2.39 to 3.41 Å", "nearest_Zr_when_it_is_on_its_lattice_site": "5 at 2.89 to 3.05 Å"}, "size_correction_in_the_barrier_eV": -0.09, "by_the_learned_potential_alone": {"barrier_eV": 1.5, "energies_along_the_limiting_hop_without_size_correction_eV": [0.06, 0.17, 0.87, 1.59, 1.53, 1.4, 1.01, 0.42, 0.26], "limiting_hop_bows_by_Å": 0.5}}, "ground_state": {"method": "r²SCAN+rVV10", "program": "dft", "energy_above_hull_meV_per_atom": 21, "magnetic_order": "none"}, "notes_on_the_results": {"notes": ["In PET-MAD the perfect supercell is slightly unstable: relaxed from small random shifts, its atoms end up to 0.25 Å from their sites, and its energy falls by 0.9 meV per atom, or 0.06 eV in all. The hops are those of the distorted supercell, with one of each kind standing for the rest, though sites that should be alike differ by 0.04 eV.", "As the potential relaxes it, without DFT, the vacancy is lowest at Te1. It is 0.15 eV higher at Te2 and 0.25 eV higher at Te3.", "On the potential's vacancy and saddle, r²SCAN+rVV10 found forces of 0.17 eV/Å (rms). Relaxing them in r²SCAN+rVV10 moved atoms by up to 0.21 Å. That took 2 steps for the vacancy and 2 steps for the saddle.", "Of 17 candidate hops, the potential has a finished band for 13. The search dropped 2 of the 17 beforehand, for lying over about 5 eV halfway or for sliding to another resting place. With no correction for the cell's size, it has the limiting hop's top at 1.59 eV. The lowest hops that this calculation left to the potential are one from Te2 to Te2, of 3.84 Å along a, with its top at 1.21 eV; one from Te3 to Te3, of 3.80 Å along a, at 1.35 eV; one from Te2 to Te3, of 3.99 Å, at 2.05 eV. Those with no finished band include one from Te3 to Te3, of 4.79 Å, whose roughly relaxed middle lies at 3.48 eV.", "Joining hops into one network in all three directions takes 2.49 eV, by a calculation that rests partly on structures which only the potential relaxed.", "To the potential this lattice is squeezed, with a mean pressure of 1.6 GPa, which can shift its own values.", "In the supercell the potential has 1.59 eV for the saddle that limits its own easiest path, and on the same structures, with no atom moved, a second potential, PET-OMat, has 1.49 eV."]}, "run_times": {"this_property": ["The learned potential PET-MAD, relaxations and nudged elastic bands for a vacancy's hops, then single points of the smaller cell in PET-OMat (65 atoms, at least 13 paths, minima and saddles relaxed again with 197 atoms): 12 min on 16 vCPUs (AMD EPYC).", "The learned potential PET-MAD, finite-difference Hessian to precondition DFT's steps, 3 runs (65 atoms): 74 to 78 s each on 4 vCPUs (AMD EPYC), summing to 3.8 min.", "r²SCAN+rVV10 single point, 16 runs (65 atoms, 36 k-points): 93 s to 2.6 min each on 16 vCPUs (AMD EPYC), summing to 34 min.", "Together these used 13 vCPU-hours."]}}